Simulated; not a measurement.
{"material": "Fe(110) on ZnO(11−20) (wurtzite structure)", "family": "metal films on oxides and halides", "design": {"metal": "Fe(110)", "substrate": "ZnO(11-20)"}, "interface": "Fe(110) on ZnO(11−20) (wurtzite structure)", "metal_structure": "bcc", "model": "A clean film on a clean face, at 0 K. It is strained to a common cell with at least six of its atoms to a layer, and never to a smaller one or a multiple of that, even where the two lattices match, so it usually meets the face at many different sites. The work of adhesion is the work to part them, or twice the metal's surface energy if that is less. The contact angle follows from it by the Young–Dupré equation.", "method": "r²SCAN+rVV10 with PAW at 450 eV, in the DFT code. The learned potential PET-MAD searched for the face's reconstruction and the film's placing, and DFT relaxed the lowest that it found, with the ceramic's lower half held and the film's outer layers rigid. There is no dipole correction. Each material's crystal and surface energy, and an insulator's band edges, were calculated once beforehand, and aren't among this design's timed runs.", "check_against_measurements": {"summary": "The work of adhesion was compared with published wetting, mostly read at second hand (Harding 1970, Ogino 1973, Li 1992, Gladkikh 2015, and others). Nearly all is of liquid drops, whose works were divided by 0.78, the median ratio of the liquids' measured tensions to the calculated surface energies. On 46 pairs, changes were 0.73 J/m² off, against 0.84 for predicting none, but changes of substrate alone were no better than predicting none, and Fe, Co and Ni on silica came out about 1 J/m² too low. So the least change is supported only for a change of metal. A single contact angle, fitted to all pairs, does better, at 0.60. Pairs that reacted in the laboratory were left out, though some are allowed here, such as Ti on MgO. The angle was not scored, and the height and the barrier are unchecked. Three pairs that were found later, on Y₂O₃ and BaTiO₃, were missed by 0.4 to 0.6 J/m², and leave those figures nearly as they are. Only 16 of the listed crystals were compared, so the rest are unchecked, as are films of Sb, Bi and compounds.", "properties": {"work of adhesion": {"bar": "missed, with an error in a change of 0.73 J/m² where at most 0.45 was allowed, and 73% of signs right where 80% were needed", "least_change_taken_as_resolved": "0.8 J/m²"}}, "failed": {"a work of adhesion's change between two substrates": "an error in a change of 0.68 J/m², against a bar of 0.45 and 0.60 for predicting no change"}}, "warnings": ["A barrier below about 1 eV may be no barrier at all, since r²SCAN's Fermi level stops near its own conduction edge, which lies up to 0.8 eV below HSE06's.", "PET-MAD has no spin and distorts iron films, so this placing is little better than random. A defect left in the film can lower the work by about 0.25 J/m².", "The pair was screened for reactions by a potential with no spin, which can miss this metal's."], "caution": "Some of these results are doubtful; see the notes after them.", "work_of_adhesion_J_per_m2": 2.1, "work_to_part_J_per_m2": 2.1, "work_to_part_before_sides_relax_J_per_m2": 3.72, "work_to_part_by_PET_MAD_J_per_m2": 2.18, "given_back_as_sides_relax_J_per_m2": {"film": 0.23, "ceramic": 1.4}, "contact_angle_degrees": 105, "metal_surface_energy_J_per_m2": 2.84, "ceramic_surface_energy_mean_of_both_faces_J_per_m2": 1.36, "first_layer_above_highest_ceramic_atom_angstrom": 1.45, "first_layer_to_nearest_ceramic_atom": {"Fe–Zn": {"least_angstrom": 2.38, "mean_angstrom": 2.59, "film_atoms": 15, "film_atoms_near_the_least": 13, "near_means_within_angstrom": 0.35}, "Fe–O": {"least_angstrom": 1.95, "mean_angstrom": 2.48, "film_atoms": 15, "film_atoms_near_the_least": 9, "near_means_within_angstrom": 0.35}}, "in_the_top_angstrom_of_a_cell_of_the_bare_face": "2 O and 2 Zn", "area_angstrom2": 87.1, "film_principal_strains": [0.0342, -0.026], "angle_as_laid_between_film_shortest_in_plane_bond_and_face_shortest_repeat_degrees": 8.7, "k_mesh": [4, 2, 1], "electron_barrier_with_HSE06_edges_eV": -0.04, "ceramic_HSE06_gap_on_its_mesh_eV": 2.56, "barrier_range_over_the_middle_atoms_eV": 0.23, "barrier_definition": "The bulk's HSE06 conduction edge, lined up on the electrostatic potential at the slab's middle atoms, less the slab's r²SCAN+rVV10 Fermi level. The range is the span of those atoms' line-ups. That span is between single sites of a thin, relaxed slab, and isn't the mean's error. In 173 test designs the innermost atoms alone moved the mean by at most about 0.25 eV.", "bulk_HSE06_and_r2SCAN_edges_seconds_on_16_CPUs": 14, "structure_relaxed_by_PET_MAD": {"cell_angstrom": [[-5.586, 5.195, 0.0], [-5.586, -10.391, 0.0], [0.0, 0.0, 26.639]], "elements": ["Zn", "Zn", "Zn", "Zn", "Zn", "Zn", "O", "O", "O", "O", "O", "O", "Zn", "Zn", "Zn", "Zn", "Zn", "Zn", "O", "O", "O", "O", "O", "O", "Zn", "Zn", "Zn", "Zn", "Zn", "Zn", "O", "O", "O", "O", "O", "O", "Zn", "Zn", "Zn", "O", "O", "O", "Zn", "Zn", "Zn", "O", "O", "O", "Zn", "Zn", "Zn", "O", "O", "O", "Zn", "Zn", "Zn", "O", "O", "O", "Zn", "Zn", "Zn", "Zn", "Zn", "Zn", "O", "O", "O", "O", "O", "O", "Fe", "Fe", "Fe", "Fe", "Fe", "Fe", "Fe", "Fe", "Fe", "Fe", "Fe", "Fe", "Fe", "Fe", "Fe", "Fe", "Fe", "Fe", "Fe", "Fe", "Fe", "Fe", "Fe", "Fe", "Fe", "Fe", "Fe", "Fe", "Fe", "Fe", "Fe", "Fe", "Fe", "Fe", "Fe", "Fe", "Fe", "Fe", "Fe", "Fe", "Fe", "Fe", "Fe", "Fe", "Fe", "Fe", "Fe", "Fe", "Fe", "Fe", "Fe", "Fe", "Fe", "Fe", "Fe", "Fe", "Fe", "Fe", "Fe", "Fe"], "positions_angstrom": [[-3.511, -5.309, 5.737], [-9.097, -5.309, 5.737], [-3.511, -0.114, 5.737], [-7.66, -2.711, 5.732], [-7.66, -7.906, 5.732], [-2.074, -2.711, 5.732], [-9.349, -1.941, 5.5], [-3.763, 3.254, 5.5], [-3.763, -1.941, 5.5], [-7.411, -4.538, 5.5], [-1.825, 0.658, 5.5], [-7.411, 0.658, 5.5], [-6.493, 0.022, 7.08], [-6.493, -5.173, 7.08], [-0.907, 0.022, 7.08], [-4.68, -7.77, 7.082], [-4.68, 2.621, 7.082], [-4.68, -2.575, 7.082], [-6.534, -1.95, 7.118], [-6.534, -7.146, 7.118], [-6.534, 3.245, 7.118], [-10.225, -4.547, 7.119], [-4.639, 0.648, 7.119], [-4.639, -4.547, 7.119], [-3.724, -5.197, 8.748], [-9.31, -5.197, 8.748], [-3.724, -0.002, 8.748], [-7.448, -2.6, 8.748], [-7.448, -7.795, 8.748], [-1.862, -2.6, 8.748], [-9.31, -1.973, 8.748], [-3.724, 3.222, 8.748], [-3.724, -1.973, 8.748], [-7.448, -4.571, 8.748], [-1.862, 0.624, 8.748], [-7.448, 0.624, 8.748], [-6.546, -0.012, 10.372], [-6.515, -5.204, 10.344], [-0.92, 0.016, 10.328], [-6.54, -1.991, 10.449], [-6.513, -7.188, 10.376], [-6.466, 3.237, 10.316], [-4.648, -7.796, 10.329], [-4.631, 2.54, 10.326], [-4.667, -2.602, 10.365], [-10.237, -4.572, 10.363], [-4.665, 0.57, 10.423], [-4.651, -4.58, 10.383], [-3.752, -5.218, 12.012], [-9.275, -5.232, 11.929], [-3.851, -0.024, 12.11], [-9.295, -1.983, 11.949], [-3.653, 3.191, 11.904], [-3.756, -2.002, 12.045], [-7.423, -2.582, 12.094], [-7.415, -7.908, 11.959], [-1.876, -2.489, 11.844], [-7.44, -4.562, 11.979], [-1.946, 0.511, 11.948], [-7.5, 0.698, 11.953], [-6.969, 0.961, 13.78], [-6.624, -5.291, 13.569], [-1.094, -0.115, 13.56], [-4.601, -7.912, 13.476], [-4.37, 2.765, 13.618], [-4.067, -2.764, 13.814], [-7.187, -2.16, 14.078], [-6.495, -7.288, 13.564], [-6.343, 3.057, 13.531], [-10.381, -4.676, 13.442], [-4.576, 0.674, 13.822], [-4.762, -4.612, 13.594], [-9.081, 6.446, 15.409], [-11.485, 2.989, 15.444], [-9.002, 4.01, 15.605], [-7.063, 5.19, 15.888], [-12.671, -0.144, 15.898], [-10.324, 0.66, 15.572], [-8.105, 1.757, 15.802], [-5.995, 3.025, 15.587], [-14.714, -1.303, 15.69], [-12.5, -2.626, 15.421], [-10.13, -1.836, 15.706], [-7.843, -0.866, 15.447], [-11.087, 5.29, 15.475], [-10.387, -4.502, 15.369], [-13.702, 1.994, 15.397], [-9.917, 7.642, 17.27], [-12.031, 4.193, 17.331], [-9.789, 5.239, 17.37], [-7.721, 6.508, 17.372], [-14.423, 0.587, 17.157], [-12.025, 1.605, 17.24], [-9.833, 2.485, 17.181], [-7.558, 3.421, 17.358], [-5.28, 4.559, 17.302], [-13.313, -1.612, 17.405], [-11.078, -0.632, 17.396], [-8.823, 0.307, 17.346], [-6.438, 1.378, 17.281], [-10.99, -3.18, 17.307], [-8.598, -2.106, 17.348], [-9.041, 6.576, 19.121], [-10.903, 3.112, 19.121], [-8.668, 4.151, 19.121], [-6.434, 5.19, 19.121], [-12.765, -0.352, 19.121], [-10.53, 0.688, 19.121], [-8.296, 1.727, 19.121], [-6.061, 2.766, 19.121], [-14.999, -1.391, 19.121], [-12.392, -2.776, 19.121], [-10.158, -1.737, 19.121], [-7.924, -0.698, 19.121], [-11.275, 5.537, 19.121], [-9.786, -4.162, 19.121], [-13.137, 2.073, 19.121], [-10.344, 7.268, 21.139], [-12.206, 3.805, 21.139], [-9.972, 4.844, 21.139], [-7.737, 5.883, 21.139], [-14.068, 0.341, 21.139], [-11.834, 1.38, 21.139], [-9.599, 2.419, 21.139], [-7.365, 3.458, 21.139], [-5.13, 4.498, 21.139], [-13.696, -2.083, 21.139], [-11.461, -1.044, 21.139], [-9.227, -0.005, 21.139], [-6.992, 1.034, 21.139], [-11.089, -3.469, 21.139], [-8.854, -2.43, 21.139]]}, "structure_relaxed_by_DFT": {"cell_angstrom": [[-5.586, 5.195, 0.0], [-5.586, -10.391, 0.0], [0.0, 0.0, 26.639]], "elements": ["Zn", "Zn", "Zn", "Zn", "Zn", "Zn", "O", "O", "O", "O", "O", "O", "Zn", "Zn", "Zn", "Zn", "Zn", "Zn", "O", "O", "O", "O", "O", "O", "Zn", "Zn", "Zn", "Zn", "Zn", "Zn", "O", "O", "O", "O", "O", "O", "Zn", "Zn", "Zn", "O", "O", "O", "Zn", "Zn", "Zn", "O", "O", "O", "Zn", "Zn", "Zn", "O", "O", "O", "Zn", "Zn", "Zn", "O", "O", "O", "Zn", "Zn", "Zn", "Zn", "Zn", "Zn", "O", "O", "O", "O", "O", "O", "Fe", "Fe", "Fe", "Fe", "Fe", "Fe", "Fe", "Fe", "Fe", "Fe", "Fe", "Fe", "Fe", "Fe", "Fe", "Fe", "Fe", "Fe", "Fe", "Fe", "Fe", "Fe", "Fe", "Fe", "Fe", "Fe", "Fe", "Fe", "Fe", "Fe", "Fe", "Fe", "Fe", "Fe", "Fe", "Fe", "Fe", "Fe", "Fe", "Fe", "Fe", "Fe", "Fe", "Fe", "Fe", "Fe", "Fe", "Fe", "Fe", "Fe", "Fe", "Fe", "Fe", "Fe", "Fe", "Fe", "Fe", "Fe", "Fe", "Fe"], "positions_angstrom": [[-3.511, -5.309, 5.737], [-9.097, -5.309, 5.737], [-3.511, -0.114, 5.737], [-7.66, -2.711, 5.732], [-7.66, -7.906, 5.732], [-2.074, -2.711, 5.732], [-9.349, -1.941, 5.5], [-3.763, 3.254, 5.5], [-3.763, -1.941, 5.5], [-7.411, -4.538, 5.5], [-1.825, 0.658, 5.5], [-7.411, 0.658, 5.5], [-6.493, 0.022, 7.08], [-6.493, -5.173, 7.08], [-0.907, 0.022, 7.08], [-4.68, -7.77, 7.082], [-4.68, 2.621, 7.082], [-4.68, -2.575, 7.082], [-6.534, -1.95, 7.118], [-6.534, -7.146, 7.118], [-6.534, 3.245, 7.118], [-10.225, -4.547, 7.119], [-4.639, 0.648, 7.119], [-4.639, -4.547, 7.119], [-3.724, -5.197, 8.748], [-9.31, -5.197, 8.748], [-3.724, -0.002, 8.748], [-7.448, -2.6, 8.748], [-7.448, -7.795, 8.748], [-1.862, -2.6, 8.748], [-9.31, -1.973, 8.748], [-3.724, 3.222, 8.748], [-3.724, -1.973, 8.748], [-7.448, -4.571, 8.748], [-1.862, 0.624, 8.748], [-7.448, 0.624, 8.748], [-6.523, -0.018, 10.361], [-6.531, -5.194, 10.364], [-0.921, 0.038, 10.345], [-6.553, -1.983, 10.456], [-6.481, -7.176, 10.345], [-6.45, 3.268, 10.263], [-4.605, -7.782, 10.371], [-4.628, 2.562, 10.347], [-4.696, -2.598, 10.345], [-10.239, -4.554, 10.348], [-4.652, 0.593, 10.422], [-4.672, -4.564, 10.334], [-3.759, -5.183, 11.958], [-9.298, -5.2, 11.943], [-3.854, 0.023, 12.147], [-9.216, -1.935, 11.958], [-3.623, 3.214, 11.898], [-3.765, -1.949, 11.97], [-7.336, -2.529, 12.208], [-7.388, -7.914, 11.918], [-1.892, -2.452, 11.778], [-7.471, -4.503, 11.947], [-1.929, 0.51, 11.979], [-7.51, 0.731, 11.891], [-6.883, 0.932, 13.675], [-6.709, -5.23, 13.554], [-1.039, -0.135, 13.597], [-4.518, -7.745, 13.536], [-4.347, 2.729, 13.606], [-4.073, -2.698, 13.709], [-6.888, -2.082, 14.169], [-6.45, -7.234, 13.47], [-6.31, 3.027, 13.366], [-10.332, -4.55, 13.454], [-4.643, 0.617, 13.891], [-4.829, -4.519, 13.45], [-9.008, 6.522, 15.54], [-11.103, 3.074, 15.65], [-8.815, 4.073, 15.615], [-6.684, 5.3, 15.984], [-12.818, -0.348, 15.908], [-10.526, 0.586, 15.407], [-8.295, 1.686, 15.735], [-6.197, 2.95, 15.468], [-14.993, -1.459, 15.831], [-12.458, -2.668, 15.282], [-10.201, -1.783, 15.898], [-7.932, -0.758, 15.492], [-11.283, 5.568, 15.666], [-10.008, -4.344, 15.362], [-13.383, 1.972, 15.513], [-10.417, 7.277, 17.612], [-12.299, 3.803, 17.637], [-10.072, 4.825, 17.652], [-7.911, 5.909, 17.741], [-14.2, 0.359, 17.672], [-11.923, 1.376, 17.603], [-9.712, 2.407, 17.628], [-7.464, 3.448, 17.67], [-5.21, 4.48, 17.689], [-13.735, -2.091, 17.688], [-11.511, -1.032, 17.735], [-9.268, -0.011, 17.618], [-7.034, 1.03, 17.649], [-11.189, -3.468, 17.622], [-8.898, -2.458, 17.689], [-9.12, 6.594, 19.68], [-10.982, 3.13, 19.68], [-8.748, 4.169, 19.68], [-6.513, 5.208, 19.68], [-12.844, -0.334, 19.68], [-10.61, 0.705, 19.68], [-8.375, 1.744, 19.68], [-6.141, 2.784, 19.68], [-15.079, -1.373, 19.68], [-12.472, -2.758, 19.68], [-10.237, -1.719, 19.68], [-8.003, -0.68, 19.68], [-11.355, 5.554, 19.68], [-9.865, -4.144, 19.68], [-13.217, 2.091, 19.68], [-10.424, 7.286, 21.698], [-12.286, 3.823, 21.698], [-10.051, 4.862, 21.698], [-7.817, 5.901, 21.698], [-14.148, 0.359, 21.698], [-11.913, 1.398, 21.698], [-9.679, 2.437, 21.698], [-7.444, 3.476, 21.698], [-5.21, 4.515, 21.698], [-13.775, -2.066, 21.698], [-11.541, -1.026, 21.698], [-9.306, 0.013, 21.698], [-7.072, 1.052, 21.698], [-11.168, -3.451, 21.698], [-8.934, -2.412, 21.698]]}, "notes_on_the_results": {"known_limit": "The size of a negative barrier is unsure. Such a value says only that this method finds no barrier, with r²SCAN+rVV10's Fermi level above even HSE06's bulk conduction edge. Electrons can then enter the ceramic and bend its bands over 1 to 3 nm, so the value depends on the depth at which it's read, which here is the middle of a thin slab. On TiO₂ and titanates, and less so on NaTaO₃ and WO₃, a negative value may come more from the line-up than from bending, as it depends on which atoms place the edge. Which atoms place the edge correctly wasn't established.", "warnings": ["The ceramic's top, from which the height is taken, is at its highest O, and 0.58 Å above the bare face's. Of the atoms in its outer 1 Å, 2 of 6 O have risen by 0.30 to 0.58 Å, 6 of 6 Zn have risen by 0.18 to 0.35 Å and 4 of 6 O have sunk by 0.12 to 0.23 Å."]}, "run_times": ["search of a film's placings with PET-MAD (132 atoms): 134 s on 16 vCPUs (AMD EPYC).", "r²SCAN+rVV10 relaxation of a slab (132 atoms): 1,765 s on 60 vCPUs (AMD EPYC).", "r²SCAN+rVV10 relaxation of a slab, 4 runs (60 to 72 atoms): 73 to 577 s each on 16 vCPUs (AMD EPYC, Intel Xeon).", "r²SCAN+rVV10 levels of a slab (132 atoms): 112 s on 60 vCPUs (AMD EPYC)."]}